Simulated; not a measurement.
{"formula": "Sc8Ru2In", "space_group": "Imm2", "property": "electric field gradients and quadrupole couplings", "method": {"name": "r²SCAN", "program": "dft", "known_error": "In our tests on 74 crystals, 83 quadrupole couplings of various elements lay typically 10% from the measured ones, and within 25% four times in five, though small ones can be far off."}, "notes": ["The gradients are for atoms at rest. Vzz is the tensor's principal value of largest size. A coupling is the size of eQVzz/h, for the isotope's tabulated quadrupole moment Q (Stone, IAEA, INDC(NDS)-0833, 2021). A site's number counts its element's sites in the structure's order.", "Spin–orbit coupling is left out, which can move the gradients at and beside In. In our tests it moved some heavy elements' by next to nothing, and Bi's in Bi₂Se₃ by over half."], "caution": "Some of these results are doubtful; see the notes after them.", "structure": {"cell": {"a": 4.934, "b": 14.73, "c": 6.462}, "sites": [["Sc", "2a", 0, 0, 0], ["Sc", "2b", 0, 0.5, 0.239], ["Sc", "4d", 0, 0.172, 0.651], ["Sc", "4d", 0, 0.2088, 0.1146], ["Sc", "4d", 0, 0.3867, 0.7888], ["Ru", "4d", 0, 0.3297, 0.4158], ["In", "2a", 0, 0, 0.4406]], "relaxed_in": "r²SCAN", "starting_structure": "a calculated one from the Alexandria database"}, "values": {"sites": {"Sc1": {"Vzz_1e21_V_per_m2": -1.84, "asymmetry": 0.13, "isotope": "45Sc", "quadrupole_coupling_size_MHz": 9.76, "highest_NQR_line_MHz": 2.09}, "Sc2": {"Vzz_1e21_V_per_m2": -4.41, "asymmetry": 0.16, "isotope": "45Sc", "quadrupole_coupling_size_MHz": 23.5, "highest_NQR_line_MHz": 5.02}, "Sc3": {"Vzz_1e21_V_per_m2": -2.05, "asymmetry": 0.43, "isotope": "45Sc", "quadrupole_coupling_size_MHz": 10.9, "highest_NQR_line_MHz": 2.29}, "Sc4": {"Vzz_1e21_V_per_m2": 3.92, "asymmetry": 0.16, "isotope": "45Sc", "quadrupole_coupling_size_MHz": 20.9, "highest_NQR_line_MHz": 4.46}, "Sc5": {"Vzz_1e21_V_per_m2": -2.43, "asymmetry": 0.16, "isotope": "45Sc", "quadrupole_coupling_size_MHz": 12.9, "highest_NQR_line_MHz": 2.76}, "Ru": {"Vzz_1e21_V_per_m2": 8.06, "asymmetry": 0.89, "isotope": "101Ru", "quadrupole_coupling_size_MHz": 89.7, "highest_NQR_line_MHz": 24.1}, "In": {"Vzz_1e21_V_per_m2": -4.48, "asymmetry": 0.8, "Vzz_axis": "along a", "isotope": "115In", "quadrupole_coupling_size_MHz": 83.7, "highest_NQR_line_MHz": 13.2}}}, "ground_state": {"method": "r²SCAN", "program": "dft", "energy_above_hull_meV_per_atom": 49, "magnetic_order": "none"}, "notes_on_the_results": {"notes": ["By Löwdin's projections, In's p orbital along the axis of Vzz holds 1.10 electrons, and the two across it 1.03 each on average. These counts move charge from anions to cations, so they compare only between sites with like neighbours, and to about 0.03 electron. In our tests an imbalance of under 0.2 electron followed the gradient poorly.", "At Sc1, Sc2, Sc3, Sc4, Sc5 and Ru, a coarser mesh of k-points may change the gradient by up to a quarter, or by 0.04 × 10²¹ V/m² where it is small.", "Where the asymmetry is near 1, Vzz's sign and axis say little."]}, "run_times": {"this_property": ["r²SCAN single point with electric field gradients, 2 runs (11 atoms): 15 s (432 k-points) and 27 s (960 k-points) on 16 vCPUs (AMD EPYC).", "r²SCAN single point (11 atoms, 432 k-points): 20 s on 16 vCPUs (AMD EPYC).", "Together these used 17 vCPU-minutes."]}}